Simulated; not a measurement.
{"formula": "La2RhPt", "space_group": "P2_1/m", "property": "orbital make-up of the electronic states", "method": {"name": "r²SCAN, with Löwdin's projections of the states", "program": "our DFT code", "known_error": "In our tests on 61 crystals, our DFT code and VASP agreed within 0.05 eV on a centre and 1 point on a share nine times in ten, but another choice of orbitals often changes a share by 10 to 60% of itself, and typically moves a centre by 0.1 eV, or by 0.3 for an early metal's d and 0.7 for a metal's p."}, "notes": ["Our DFT code projects the states on free atoms' orbitals, made orthogonal by Löwdin's method, and our own script averages over energy, so counts and shares are approximate.", "A shell's centre is the mean energy of the middle 80% of its filled states, over all its element's atoms, and its marks are the means around their 10% and 90% points. Its count includes its share of the bonds, so a formally empty shell has one too.", "Energies are from the Fermi level, and states are counted down to −12 eV, or −17 for La 5d. A shell may have gaps between its marks, so its centre is a mean and needn't be a level. Weight in a distant band can pull a mark far out, and the centre too.", "Densities of states are of both spins, and are converged to about 5%, except beside narrow peaks and in dips. Those at the Fermi level are averaged over about 0.1 eV, so beside a steep edge they take in its tail.", "The rest of the states lies in shells that aren't named, such as most elements' outer s, or in no orbital, as between the atoms. Most metals' empty p shells aren't projected on, so their neighbours' counts and shares take in part of that weight.", "The d shell of La is wide enough to take in part of the neighbours' states, so its weight in the filled states and at the Fermi level can be too high.", "The f shell of La is empty in the free atom, so its count is mixed in from other states, and its weight in the filled states and at the Fermi level depends much on the projection.", "These states are calculated without spin–orbit coupling, which would split Pt 5d."], "values": {"filled_shells": {"La 5d": {"electrons_per_atom": 2.1, "centre_eV": -2.52, "lower_mark_eV": -4.3, "upper_mark_eV": -0.5}, "La 4f": {"electrons_per_atom": 0.2, "centre_eV": -2.16, "lower_mark_eV": -3.8, "upper_mark_eV": -0.5}, "Rh 4d": {"electrons_per_atom": 8.4, "centre_eV": -2.16, "lower_mark_eV": -3.6, "upper_mark_eV": -1.5}, "Pt 5d": {"electrons_per_atom": 8.9, "centre_eV": -3.5, "lower_mark_eV": -4.0, "upper_mark_eV": -2.1}}, "states_at_the_fermi_level_per_eV_per_atom": 0.53, "mean_states_per_eV_per_atom_in_ranges_from_the_fermi_level": {"−1.5 to 0 eV": 0.5, "−0.3 to 0 eV": 0.47, "0 to 0.3 eV": 0.69, "0 to 1.5 eV": 0.8}, "shares_at_the_fermi_level_percent": {"La 5d": 60, "Rh 4d": 8, "La 4f": 6, "Pt 5d": 4, "the rest": 23}, "states_at_the_fermi_level_per_eV_per_atom_of_its_element": {"La 5d": 0.64, "La 4f": 0.061, "Rh 4d": 0.16, "Pt 5d": 0.092}}, "structure": {"cell": {"a": 5.988, "b": 4.337, "c": 8.008, "beta": 109.51}, "sites": [["La", "2e", 0.2258, 0.25, 0.4362], ["La", "2e", 0.2253, 0.25, 0.926], ["Rh", "2e", 0.689, 0.25, 0.2942], ["Pt", "2e", 0.6742, 0.25, 0.7949]], "relaxed_in": "r²SCAN", "starting_structure": "a calculated one from the Alexandria database"}, "ground_state": {"method": "r²SCAN", "program": "our DFT code", "energy_above_hull_meV_per_atom": 10, "magnetic_order": "none"}, "notes_on_the_results": {"notes": ["Within 1.5 eV of the Fermi level the density of states, per eV and atom and averaged over about 0.1 eV, is highest (1.31) at the lower end of that range. Within 1.5 eV of the Fermi level it is lowest (0.14) at −0.65 eV."]}, "run_times": {"this_property": ["Our DFT code, r²SCAN single point with density of states (8 atoms, 280 k-points, 1,620-point k-mesh for the density of states): 24 s on 16 vCPUs (AMD EPYC)."]}}